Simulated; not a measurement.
{"formula": "TiTa5Fe6", "space_group": "Immm", "property": "relaxed structure and formation energy", "method": {"name": "r²SCAN", "program": "our DFT code", "known_error": "On magnetic metals in our tests, it missed measured formation enthalpies by 0.08 eV per atom and volumes by 2% on average. Its competing phases and elements may have used any of our builds. Put on one zero, their energies agreed within 0.13 meV per atom in nine of ten, but about one magnetic run in fifty ended in another state."}, "notes": ["A learned potential took the relaxation's first steps, and DFT finished it. No distortion of lower symmetry was looked for, except any that an order of spins or orbitals brings, so the crystal may be unstable against one.", "The values with spin–orbit coupling rest on a further run, with no atom moved and the spins started along c. All the others leave it out. In our tests on six compounds, our DFT code and VASP differed by 0.01 eV per atom on average in the coupling's effect on the formation energy.", "The hull is built from a list of measured and predicted phases of these elements, in the same method. Most of those were relaxed by a learned potential and then loosely by DFT, which in a few left the potential's cell as it was.", "In our tests the cohesive energies of 22 transition metals missed by 0.4 eV per atom on average, and a compound carries its elements' errors in proportion.", "The states at the Fermi level are averaged over about 0.1 eV.", "A label such as Ta1 counts that element's sites, in the structure's order.", "The formation energy is relative to ω-Ti (lower in r²SCAN than its usual form), bcc Ta and ferromagnetic bcc Fe.", "Our list of phases has no other structure of this formula, so none was compared.", "r²SCAN puts the magnetic metals Cr, Fe and Co too low in energy beside many of their compounds, so one that has been made can seem unstable, most of all where that element is among its competing phases. In our tests, the formation energies of CoSb, Co₂P, Zr₂Co, HfCo₂, FeGe, FeSi and Cr₃Si lay about 0.1 to 0.2 eV per atom above measured ones, but those of Pt's alloys with Cr or Fe (CrPt₃, FePt, FePt₃ and Fe₃Pt) lay about as far below.", "r²SCAN can give a metal moments that are too large, or that the real one lacks, and can choose the wrong order."], "structure": {"cell": {"a": 4.311, "b": 6.097, "c": 12.937}, "sites": [["Ti", "2a", 0, 0, 0], ["Ta", "2d", 0.5, 0, 0.5], ["Ta", "4i", 0, 0, 0.3335], ["Ta", "4j", 0.5, 0, 0.1656], ["Fe", "4h", 0, 0.2512, 0.5], ["Fe", "8l", 0, 0.2493, 0.1662]], "relaxed_in": "r²SCAN", "before_relaxation": {"source": "a calculated one from the Alexandria database", "space_group": "Immm", "cell": {"a": 4.311, "b": 6.096, "c": 12.944}, "sites": [["Ti", "2a", 0, 0, 0], ["Ta", "2d", 0.5, 0, 0.5], ["Ta", "4i", 0, 0, 0.3336], ["Ta", "4j", 0.5, 0, 0.1657], ["Fe", "4h", 0, 0.2524, 0.5], ["Fe", "8l", 0, 0.2487, 0.1657]]}}, "values": {"formation_energy_eV_per_atom": -0.077, "energy_above_hull_meV_per_atom": 42, "cohesive_energy_eV_per_atom": 6.12, "band_gap_eV": 0.0, "states_at_fermi_level_per_eV_per_atom": 0.61, "unenhanced_sommerfeld_coefficient_mJ_per_K2_per_mol_of_atoms": 1.45, "density_g_per_cm3": 12.57, "volume_Å3_per_atom": 14.17, "magnetic_order": "ferrimagnetic", "kind_of_order_is_decided_in_this_method": true, "net_moment_μB_per_formula_unit": 4.96, "formation_energy_with_spin_orbit_eV_per_atom": -0.088, "band_gap_with_spin_orbit_eV": 0.0, "states_at_fermi_level_with_spin_orbit_per_eV_per_atom": 0.61, "dimensions_of_bonding": 3, "is_polar": false, "nearest_neighbours_Å": {"Ta–Fe": 2.63, "Ti–Fe": 2.63}, "neighbours": {"Ti": "8 Fe (4 at 2.63 and 4 at 2.64 Å) and 6 Ta (4 at 3.04 and 2 at 3.05 Å)", "Ta1": "8 Fe at 2.64 Å, 4 Ta at 3.05 Å and 2 Ti at 3.05 Å", "Ta2": "8 Fe at 2.64 Å and 6 Ta (4 at 3.05 and 2 at 3.06 Å)", "Ta3": "8 Fe (2 at 2.63, 4 at 2.64 and 2 at 2.66 Å), 2 Ti at 3.04 Å and 4 Ta (2 at 3.05 and 2 at 3.06 Å)", "Fe1": "6 Ta (2 at 2.63 and 4 at 2.64 Å), 2 Ti at 2.64 Å and 6 Fe (1 at 3.03, 4 at 3.04 and 1 at 3.06 Å)", "Fe2": "1 Ti at 2.63 Å, 7 Ta (6 at 2.64 and 1 at 2.66 Å) and 6 Fe (3 at 3.04 and 3 at 3.06 Å)"}, "lowest_mixture_of_other_formulas": [{"formula": "Ta7Fe6", "space_group": "R-3m", "share_of_atoms": 0.722, "formation_energy_eV_per_atom": -0.089, "structure_is_from": "the Materials Project"}, {"formula": "TiFe2", "space_group": "Fd-3m", "share_of_atoms": 0.25, "formation_energy_eV_per_atom": -0.218, "structure_is_by_analogy": true}, {"formula": "Ta", "space_group": "P-42_1m", "share_of_atoms": 0.028, "formation_energy_eV_per_atom": -0.01, "lies_below_the_elements_reference": true, "structure_is_from": "the Materials Project"}], "energy_above_that_mixture_meV_per_atom": 42}, "notes_on_the_results": {"notes": ["The TiFe₂ in the mixture lies 7 meV per atom below a measured form, which is in space group P6_3/mmc (COD 1539904)."]}, "run_times": {"relaxation_and_ground_state": ["The learned potential PET-OMat, first guess at the structure, which DFT may not use (12 atoms): 7 s on 4 vCPUs (AMD EPYC).", "Our DFT code, r²SCAN single point, 3 runs (12 atoms, spin-polarised): from 36 s (72 k-points) to 70 s (192 k-points, light settings) on 4 vCPUs (Intel Xeon), summing to 2.9 min.", "Our DFT code, r²SCAN relaxation, 3 runs (spin-polarised): from 18 s (12 atoms, 240 k-points, 6 steps) to 34 s (12 atoms, 240 k-points, 5 steps) on 16 vCPUs (AMD EPYC), summing to 80 s.", "Our DFT code, r²SCAN single point, 20 runs (12 atoms, light settings): from 13 s (192 k-points) to 81 s (192 k-points, spin-polarised) on 4 vCPUs (Intel Xeon), summing to 14 min.", "Our DFT code, r²SCAN single point, 25 runs (spin-polarised): from 8 s (12 atoms, 256 k-points, light settings) to 42 s (24 atoms, 270 k-points) on 16 vCPUs, summing to 8.9 min.", "Our DFT code, r²SCAN single point with band energies (12 atoms, 540 k-points, bands at 220 k-points, spin-polarised): 36 s on 16 vCPUs (AMD EPYC).", "Our DFT code, r²SCAN single point with density of states (12 atoms, 135 k-points, 1,080-point k-mesh for the density of states, spin-polarised): 18 s on 16 vCPUs (AMD EPYC).", "Our DFT code, r²SCAN+SOC single point with density of states (12 atoms, 135 k-points, 1,080-point k-mesh for the density of states): 62 s on 16 vCPUs (AMD EPYC).", "Together these used 4.4 vCPU-hours."]}}